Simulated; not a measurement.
{"formula": "Zn2(BO3)Cl", "space_group": "R-3c", "property": "band gap", "method": {"name": "HSE06, without phonons or spin–orbit coupling, but for the values that name the coupling", "program": "dft", "known_error": "In our tests on crystals other than halides to which it gave 4 to 6 eV, HSE06 missed 14 measured band gaps by 0.4 eV on average, nearly always too narrow, and 28 edges of absorption by as much, either way."}, "notes": ["HSE06's band edges were sought on its k-mesh, at points where the ground state's bands lie at or near their edges, and where its own levels pointed to a narrower gap. So a place that symmetry doesn't fix is usually taken from those bands, and is only rough.", "Coordinates of k are in the reciprocal axes of the conventional cell."], "structure": {"cell": {"a": 4.979, "c": 35.329}, "sites": [["Zn", "12c", 0, 0, 0.0646], ["B", "6a", 0, 0, 0.25], ["O", "18e", 0.2758, 0, 0.25], ["Cl", "6b", 0, 0, 0]], "relaxed_in": "r²SCAN", "starting_structure": "a calculated one, made by putting other elements into a structure from the Materials Project or the Crystallography Open Database and relaxing it with the learned potential PET-OMat"}, "values": {"band_gap_eV": 5.43, "gap_type": "indirect", "valence_top_at": "near k = (0.31, 0.33, 0.17)", "conduction_bottom_at": "Γ", "least_direct_gap_eV": 5.6, "least_direct_gap_at": "Γ", "band_gap_with_spin_orbit_eV": 5.43}, "ground_state": {"method": "r²SCAN", "program": "dft", "energy_above_hull_meV_per_atom": 14, "band_gap_eV": 4.15, "magnetic_order": "none"}, "notes_on_the_results": {"notes": ["Spin–orbit coupling doesn't change the gap in r²SCAN on this structure, and so is taken not to change HSE06's."]}, "run_times": {"this_property": ["HSE06 single point with band energies (14 atoms, 25 k-points, bands at 4 k-points): 20 s on 16 vCPUs (Intel Xeon).", "r²SCAN+SOC single point with band energies (14 atoms, 49 k-points, with a search for the band edges over many further k-points): 21 s on 16 vCPUs (Intel Xeon).", "Together these used 11 vCPU-minutes.", "Of these, the runs added for a study of the band edges with spin–orbit coupling (methods run: r²SCAN+SOC) used 5.6 vCPU-minutes.", "A calculation may also rest on runs that weren't added for it."]}}